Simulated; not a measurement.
{"formula": "HfZr2IrCu2Al3", "space_group": "Amm2", "property": "electric field gradients and quadrupole couplings", "method": {"name": "r²SCAN", "program": "dft", "known_error": "These runs use's own PAW data, which differ from the ground state's."}, "notes": ["The gradients are for atoms at rest. Vzz is the tensor's principal value of largest size. A coupling is the size of eQVzz/h, for the isotope's tabulated quadrupole moment Q (Stone, IAEA, INDC(NDS)-0833, 2021). A site's number counts its element's sites in the structure's order.", "Spin–orbit coupling is left out, which can move the gradients at and beside Hf and Ir. In our tests it moved some heavy elements' by next to nothing, and Bi's in Bi₂Se₃ by over half."], "caution": "Some of these results are doubtful; see the notes after them.", "structure": {"cell": {"a": 4.072, "b": 11.272, "c": 6.559}, "sites": [["Hf", "2a", 0, 0, 0], ["Zr", "4d", 0, 0.2099, 0.3726], ["Ir", "2a", 0, 0, 0.5868], ["Cu", "4e", 0.5, 0.1647, 0.0811], ["Al", "2b", 0.5, 0, 0.3365], ["Al", "4e", 0.5, 0.1235, 0.7051]], "relaxed_in": "r²SCAN", "starting_structure": "a calculated one from the Open Quantum Materials Database"}, "values": {"sites": {"Hf": {"Vzz_1e21_V_per_m2": -11.9, "asymmetry": 0.36, "isotope": "177Hf", "quadrupole_coupling_size_MHz": 967, "highest_NQR_line_MHz": 205}, "Zr": {"Vzz_1e21_V_per_m2": -4.81, "asymmetry": 0.06, "isotope": "91Zr", "quadrupole_coupling_size_MHz": 20.5, "highest_NQR_line_MHz": 6.13}, "Ir": {"Vzz_1e21_V_per_m2": -13.7, "asymmetry": 0.07, "Vzz_axis": "along a", "isotope": "191Ir", "quadrupole_coupling_size_MHz": 270, "highest_NQR_line_MHz": 135}, "Cu": {"Vzz_1e21_V_per_m2": -2.57, "asymmetry": 0.35, "isotope": "63Cu", "quadrupole_coupling_size_MHz": 13.7, "highest_NQR_line_MHz": 6.96}, "Al1": {"Vzz_1e21_V_per_m2": -1.07, "asymmetry": 0.29, "isotope": "27Al", "quadrupole_coupling_size_MHz": 3.79, "highest_NQR_line_MHz": 1.12}, "Al2": {"Vzz_1e21_V_per_m2": -1.39, "asymmetry": 0.49, "isotope": "27Al", "quadrupole_coupling_size_MHz": 4.91, "highest_NQR_line_MHz": 1.41}}}, "ground_state": {"method": "r²SCAN", "program": "dft", "energy_above_hull_meV_per_atom": 5, "magnetic_order": "none"}, "notes_on_the_results": {"notes": ["By Löwdin's projections in the DFT code, Ir's d orbitals hold 8.09 electrons, and dxy + dx²−y² − (dxz + dyz)/2 − dz² is −0.05, with z along the axis of Vzz. These counts move charge from anions to cations, so they compare only between sites with like neighbours, and to about 0.03 electron. A positive imbalance makes Vzz more positive, but uneven p orbitals, which aren't counted, often outweigh it.", "The gradient at Ir is less sure than the known error says.", "At Hf, Zr, Cu, Al1 and Al2, a coarser mesh of k-points may change the gradient by up to a quarter, or by 0.04 × 10²¹ V/m² where it is small."]}, "run_times": {"this_property": ["r²SCAN single point with electric field gradients (9 atoms, 2,560 k-points): 4.8 min on 4 vCPUs (Intel Xeon).", "r²SCAN single point with electric field gradients on a coarser k-mesh as a check (9 atoms, 1,300 k-points): 92 s on 4 vCPUs (Intel Xeon).", "r²SCAN single point (9 atoms, 576 k-points): 56 s on 4 vCPUs (AMD EPYC).", "Together these used 29 vCPU-minutes."]}}